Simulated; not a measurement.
{"formula": "Lu2V2O7", "space_group": "Fd-3m", "property": "infrared spectrum", "method": {"name": "PBEsol+U (U = 2.4 eV on V), from the harmonic vibrations at Γ and the Born charges", "program": "dft", "known_error": "In our tests of r²SCAN on 200 measured infrared and Raman lines of 41 crystals, half of the frequencies were within 1.6% and nine in ten within 7%, soft ones worst, but no intensity was compared with a measurement; none of those tests was in PBEsol+U."}, "notes": ["By symmetry, the optical modes are A1g + Eg + 4T2g, seen in Raman spectra alone; 7T1u, seen in infrared spectra alone; and 3A2u + 3Eu + 2T1g + 4T2u, seen in neither.", "The lines are at their harmonic, transverse frequencies. Stability away from Γ wasn't calculated. Only some are described one by one, mostly the strongest. Intensities are areas, averaged over directions and for a mole of the formula as it's written. A relative one has the largest as 100, and is null where symmetry forbids the line. Only the main shares of the kinetic energy are given. A line with no motion named may still stretch bonds.", "The remaining notes are on the crystal's structure and ground state.", "r²SCAN+U can choose the wrong magnetic order, or give one to a crystal that really has none.", "A U can give moments to a compound with one d electron that really has none, as it does the metal SrVO₃, and VO₂, whose ions really pair."], "structure": {"origin_choice": 2, "cell": {"a": 9.905}, "sites": [["Lu", "16c", 0, 0, 0], ["V", "16d", 0.5, 0.5, 0.5], ["O", "8a", 0.125, 0.125, 0.125], ["O", "48f", 0.4178, 0.125, 0.125]], "relaxed_in": "r²SCAN+U (U = 1 eV on V)", "starting_structure": "a calculated one from the Materials Project"}, "values": {"infrared_active_lines": 7, "strongest_line_cm-1": 370, "its_intensity_km_per_mol": 7182, "total_intensity_km_per_mol": 18863, "highest_polar_longitudinal_frequency_cm-1": 683, "lines": [{"frequency_cm-1": 31, "symmetry": "T2u", "relative_intensity": null, "raman_active": false, "kinetic_energy": "Lu 99%"}, {"frequency_cm-1": 116, "symmetry": "T1u", "relative_intensity": 75, "raman_active": false, "kinetic_energy": "Lu 46%, O 29%, V 25%"}, {"frequency_cm-1": 146, "symmetry": "T1u", "relative_intensity": 46, "raman_active": false, "kinetic_energy": "O 59%, Lu 38%"}, {"frequency_cm-1": 288, "symmetry": "T1u", "relative_intensity": 29, "raman_active": false, "kinetic_energy": "O 76%, V 20%"}, {"frequency_cm-1": 370, "symmetry": "T1u", "relative_intensity": 100, "raman_active": false, "kinetic_energy": "V 62%, O 35%", "motion": "stretches V–O"}, {"frequency_cm-1": 541, "symmetry": "T1u", "relative_intensity": 12, "raman_active": false, "kinetic_energy": "O 78%, V 21%", "motion": "stretches V–O"}, {"frequency_cm-1": 755, "symmetry": "T2g", "relative_intensity": null, "raman_active": true, "kinetic_energy": "O 100%", "motion": "stretches V–O"}], "all_absorbing_lines_cm-1": [88, 116, 146, 288, 370, 449, 541], "their_relative_intensities": [0, 75, 46, 29, 100, 0, 12]}, "ground_state": {"method": "r²SCAN+U", "program": "dft", "energy_above_hull_meV_per_atom": 35, "magnetic_order": "ferromagnetic"}, "notes_on_the_results": {"notes": ["Perturbation theory here doesn't take r²SCAN+U with spin, so the crystal was relaxed again in PBEsol+U, with a U of 2.4 eV on V. These results are for that crystal, and the structure that is given is the one from which it began. The new cell is 0.9% smaller, and its gap on the k-mesh is 0.68 eV.", "The Born charges, as means over directions and each element's atoms, are 3.92 for Lu, 6.57 for V and −3.00 for O. A flat surface's strongest phonon polariton, at which the permittivity is −1, lies at 652 cm⁻¹."]}, "run_times": {"this_property": ["PBEsol+U single point, 5 runs (22 atoms, spin-polarised): from 4 s (3×3×3 k-mesh, light settings) to 19 s (6×6×6 k-mesh) on 4 vCPUs (AMD EPYC), summing to 51 s.", "PBEsol+U search for the lowest filling of the orbitals, 2 runs (22 atoms, spin-polarised, light settings): 4 s (16 k-points) and 42 s (2×2×2 k-mesh) on 4 vCPUs (AMD EPYC).", "PBEsol+U relaxation (22 atoms, 4×4×4 k-mesh, spin-polarised, 5 steps): 47 s on 4 vCPUs (AMD EPYC).", "PBEsol+U single point with band energies (22 atoms, 6×6×6 k-mesh, bands at 30 k-points, spin-polarised): 10 s on 16 vCPUs (AMD EPYC).", "PBEsol+U single point with band energies (22 atoms, 6×6×6 k-mesh, bands at 12 k-points, spin-polarised): 27 s on 4 vCPUs (AMD EPYC).", "PBEsol+U DFPT Γ-point phonons, permittivity and Born charges with their ground state (22 atoms, 5×5×5 k-mesh, 6×6×6 k-mesh for the field's response in a reduced basis, spin-polarised): 15 min on 16 vCPUs (Intel Xeon).", "Together these used 4.3 vCPU-hours."]}}